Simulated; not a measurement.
{"formula": "BaLa4Ti4O15", "space_group": "P3c1", "property": "effective masses", "method": {"name": "r²SCAN without spin–orbit coupling or phonons, as the bare bands' conductivity masses, averaged over each edge's carriers at 300 K", "program": "The DFT code and BoltzTraP2 26.3.1"}, "notes": ["A carrier's mass is the harmonic mean over directions.", "The distance to the next band is the least at one k-point, among the states within 0.1 eV of the edge.", "Values are capped at 50 mₑ. A heavier mass is only rough, and the interpolation's noise can make it far too light.", "Coordinates of k are in the reciprocal axes of the conventional cell.", "The remaining notes are on the crystal's structure and ground state.", "In a wide-gap oxide of Ti, V, Nb, Ta, Mo or W, the gap in r²SCAN is typically 0 to 15% below the measured edge of absorption, by our tests."], "caution": "Some of these results are doubtful; see the notes after them.", "values": {"electron_mass_mₑ": 3.5, "electron_masses_by_direction_mₑ": {"in the ab plane": 2.4, "along c": "over 50"}, "electron_density_of_states_mass_mₑ": 11, "effective_density_of_conduction_states_at_300_K_per_cm3": 9.2e+20, "conduction_bottom_at": "Γ", "distance_to_the_next_conduction_band_eV": 0.0, "hole_mass_mₑ": 6.4, "hole_masses_by_direction_mₑ": {"in the ab plane": 5.9, "along c": 8.0}, "hole_density_of_states_mass_mₑ": 12, "effective_density_of_valence_states_at_300_K_per_cm3": 1e+21, "valence_top_at": "near k = (0.11, 0.11, 0)", "distance_to_the_next_valence_band_eV": 0.0}, "structure": {"cell": {"a": 5.579, "c": 22.579}, "sites": [["Ba", "2a", 0, 0, 0.0006], ["La", "2a", 0, 0, 0.1833], ["La", "2b", "1/3", "2/3", 0.0716], ["La", "2b", "1/3", "2/3", 0.3979], ["La", "2c", "2/3", "1/3", 0.291], ["Ti", "2a", 0, 0, 0.3419], ["Ti", "2b", "1/3", "2/3", 0.2384], ["Ti", "2c", "2/3", "1/3", 0.1341], ["Ti", "2c", "2/3", "1/3", 0.4482], ["O", "6d", 0.0055, 0.4792, 0.4839], ["O", "6d", 0.11, 0.334, 0.2903], ["O", "6d", 0.3344, 0.0894, 0.0994], ["O", "6d", 0.336, 0.1177, 0.8852], ["O", "6d", 0.4406, 0.0026, 0.6957]], "relaxed_in": "r²SCAN", "starting_structure": "a calculated one from the Materials Project"}, "ground_state": {"method": "r²SCAN", "program": "dft", "energy_above_hull_meV_per_atom": 11, "magnetic_order": "none"}, "notes_on_the_results": {"notes": ["Electrons, whose edge lies at Γ: 2.36 mₑ in the ab plane and 110 along c, with a harmonic mean of 3.50. Their density-of-states mass, with all bands and valleys, is 11.0 mₑ. Three bands meet at the edge, to within 5 meV."], "on_the_method": {"known_error": "We have no test on bands as narrow as its electrons' and holes', whose masses depend strongly on the functional, and whose real carriers often hop as small polarons."}}, "run_times": {"this_property": ["r²SCAN single point with band energies, 5 runs (48 atoms, 16 k-points): from 21 s (bands at 19 k-points) to 5.6 min (bands at 320 k-points) on 16 vCPUs, summing to 13 min.", "r²SCAN single point with band energies (48 atoms, 16 k-points, bands at 2 k-points): 29 s on 4 vCPUs (Intel Xeon).", "BoltzTraP2, band interpolation and Boltzmann transport (48 atoms, 23 bands, 363 irreducible k-points): 6 s on 4 vCPUs (AMD EPYC).", "Together these used 3.6 vCPU-hours."]}}